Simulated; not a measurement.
{"formula": "C14H8Mn2N2O10", "space_group": "P2_1/c", "property": "refractive index and optical absorption", "method": {"name": "r²SCAN+rVV10 by independent particles, moved to HSE06's gap, without excitons, local fields, phonons or spin–orbit coupling", "program": "dft", "known_error": "We have no test on magnets, and in our tests on 54 other crystals with direct gaps over 1.2 eV, it missed the refractive index measured below the gap by 3% on average."}, "notes": ["The onsets share the error of HSE06's gap. In our tests on eight chalcogenides of divalent manganese, HSE06 missed the measured gap by 0.3 eV on average, and was about 1 eV too narrow in the one oxide.", "Coordinates of k are in the reciprocal axes of the conventional cell.", "The remaining notes are on the crystal's structure and ground state.", "Without a U, the gap in r²SCAN+rVV10 of a compound with moments on an open d shell can be several times too narrow.", "r²SCAN+rVV10 can choose the wrong magnetic order, or give one to a crystal that really has none."], "caution": "Some of these results are doubtful; see the notes after them.", "values": {"refractive_index_at_long_wavelengths": 1.77, "electronic_permittivity": 3.13, "refractive_index_at_589_nm": 1.82, "refractive_index_at_589_nm_by_polarisation": {"at 14° from a": 1.71, "along b": 1.74, "at 47° from c": 2.0}, "birefringence_at_long_wavelengths": 0.26, "birefringence_at_589_nm": 0.295, "abbe_number": null, "onset_of_direct_absorption_at_1_per_μm_eV": 2.71, "onset_above_band_gap_eV": 0.05, "onset_of_direct_absorption_at_10_per_μm_eV": 4.1, "direct_absorption_at_589_nm_per_μm": 0, "efficiency_of_an_ideal_solar_cell_0.5_μm_thick_by_direct_absorption_percent": 5.3}, "structure": {"cell": {"a": 11.288, "b": 5.271, "c": 14.811, "beta": 122.63}, "sites": [["N", "4e", 0.2103, 0.1668, 0.244], ["H", "4e", 0.1326, 0.2451, 0.4691], ["H", "4e", 0.2162, 0.0225, 0.5599], ["H", "4e", 0.363, 0.1576, 0.9995], ["H", "4e", 0.4716, 0.7537, 0.8548], ["Mn", "4e", 0.015, 0.2343, 0.5902], ["C", "4e", 0.1277, 0.0155, 0.811], ["C", "4e", 0.2366, 0.2095, 0.8312], ["C", "4e", 0.2447, 0.6727, 0.6539], ["C", "4e", 0.2935, 0.5257, 0.7552], ["C", "4e", 0.3495, 0.2325, 0.4329], ["C", "4e", 0.4095, 0.5961, 0.8537], ["C", "4e", 0.44, 0.0347, 0.4462], ["O", "4e", 0.0434, 0.5503, 0.2162], ["O", "4e", 0.1224, 0.101, 0.5057], ["O", "4e", 0.1234, 0.6112, 0.5757], ["O", "4e", 0.1307, 0.5572, 0.3936], ["O", "4e", 0.322, 0.6561, 0.1551]], "relaxed_in": "r²SCAN+rVV10", "starting_structure": "a measured one from the Crystallography Open Database"}, "ground_state": {"method": "r²SCAN+rVV10", "program": "dft", "energy_above_hull_meV_per_atom": 167, "magnetic_order": "antiferromagnetic"}, "notes_on_the_results": {"notes": ["Every transition is moved up by 1.60 eV, which makes the least direct gap 2.71 eV, as in HSE06. The band gap in HSE06 is 2.66 eV, and without phonons nothing is absorbed between the two.", "The transition across r²SCAN+rVV10's least direct gap, at the zone-boundary point k = (0, 0.5, 0), is weak: its Kane energy 2|p|²/m is 0.01 eV, as a mean over polarisations. Several states lie at each end, and the Kane energy is summed over those at one end. The first transition at that point whose mean Kane energy is 1 eV or more lies 2.55 eV higher.", "Some polarisation reaches 1 per μm at 2.71 eV, and at 2.85 eV all of them do, a spread of 0.14 eV. The first polarisation lies at 43° from a and the last along b, 90° apart.", "Up to 10 eV, the mean ε₂, smoothed by 0.1 eV, has 5 peaks, of which the lowest in energy and the most prominent are 0.17 at 3.4 eV, 1.2 at 4.2 eV, 3.8 at 5.4 eV and 2.4 at 7.9 eV.", "The mean index rises by 0.0612 from 656 to 486 nm, for an Abbe number of 13.5, which doesn't count, since the crystal absorbs at or near those wavelengths.", "Sunlight (AM1.5G) offers 4.4 mA/cm² above the band gap of 2.66 eV, of which a film 500 nm thick on a mirror, with no reflection at its front, absorbs 2.5. With only the radiative loss of a perfect absorber with that gap, a film's efficiency would be 5.3%. That is as uncertain as the absorption near the edge.", "The shift exceeds the gap that it corrects, so the strength of the absorption near the edge is uncertain. Where that absorption is strong, the index is uncertain too, even at long wavelengths. In a magnet one shift for all transitions is crude, and those within an ion's own shell, which colour many such crystals, are missing."]}, "run_times": {"this_property": ["HSE06 single point with band energies (72 atoms, 12 k-points, bands at 6 k-points, spin-polarised): 90 s on 32 vCPUs (AMD EPYC).", "r²SCAN+rVV10 single point with independent-particle optics (72 atoms, 60 k-points, 30-point k-mesh for the optics, 361 bands, k·p interpolation between the k-points, spin-polarised): 3.5 min on 16 vCPUs (AMD EPYC).", "r²SCAN+rVV10 single point with independent-particle optics (72 atoms, 60 k-points, 1 k-point for the optics, 107 empty bands, spin-polarised): 4.9 min on 16 vCPUs (AMD EPYC).", "Together these used 3.0 vCPU-hours."]}}